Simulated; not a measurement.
{"property": "XPS core-level shifts at a defect", "host": "zinc-blende GaP", "formula": "GaP", "space_group": "F-43m", "defect": "a vacancy of P", "symbol": "v_P(+3)", "charge": 3, "series": ["Core-level shifts of the host's atoms around native defects in zinc-blende GaP"], "method": "Every value is calculated by DFT, and not measured, in the plane-wave PAW program VASP 6.6.1. The cell has 216 sites, on a lattice from r²SCAN in our DFT code, with one mean-value k-point, a cutoff of 410 eV, a finer grid for the density than usual and the PAW files Ga_GW and P_GW. The Ga that gets a hole has Ga_d_GW instead, whose d shell is in the valence, both with the hole and without, but not in the relaxation or the table of atoms. The start is the lowest state of this charge in an earlier search of many sites, shapes and spins, in r²SCAN and HSE06. Its relaxation is in the meta-GGA r²SCAN, as a closed shell. That state's bonds, charges and core levels are used to choose at most three atoms, within 5.5 Å of the defect. On that structure, r²SCAN, the screened hybrid HSE06 and the GGA PBEsol give each one's binding energy as the difference of two total energies (ΔSCF), without and with a whole core hole. Its electron leaves the cell, the valence electrons relax, and the atoms and the other core electrons are held. The hole has no spin, and there is no spin–orbit coupling. Such an energy holds a constant of the PAW file, so only its shift is given, from a reference in the same supercell. Our own code aligns each cell with the perfect one by its far atoms' core levels, and takes out the potential of a charged defect's images, as Kumagai and Oba's point charges (Phys. Rev. B 89, 195205) in the crystal's calculated static permittivity. Bader charges are from critic2, with the smooth valence density summed in the whole density's basins, so they can differ from all-electron ones. The warm-ups start from neutral atoms' density, which in a charged cell draws a harmless warning from VASP's mixer (BRMIX).", "definitions": "A positive shift is to a higher binding energy. It's that between two peaks of one sample, with one Fermi level, in the limit of few defects. A defect that moves the Fermi level also moves all the peaks together, which isn't counted. A charged defect's own potential is counted, with no screening by free carriers or by a nearby defect of the other sign. The initial-state part is from the Kohn–Sham core level in the ground state, and the screening part is the rest, which is negative where the electrons screen the hole better than at the reference. The final state is the one that an SCF with a closed shell reached, and there are no satellites, widths or intensities. Few atoms lie beside a dilute defect, so a shift doesn't show that its peak could be seen. A small v is a vacancy.", "lab_check": "This method missed its lab check, whose mark was a mean miss of 25%. On 36 shifts of a host's atom with one or two known bonds changed, r²SCAN's mean miss was 0.63 eV, or 56% of the measured shifts' mean size (59% in HSE06 and 52% in PBEsol). Of the 34 that were measured at 0.3 eV or more, it gave 33 the right sign and 1 almost no shift, but it gave the smaller shift of Si–H in silicon the wrong sign. All are lines of O, C, Si, Ge or As, so no metal's line was checked, and none was measured at a lone defect in a bulk crystal. They are of the same bond at a surface, at an interface or in a film, where its strain, screening and charge differ. Our shift was too large in 13 of the 14 where our defect was charged (mostly O–H), and too small in 15 of the 22 where it was neutral. On 6 shifts between two forms of a guest, mostly in heavily doped or implanted samples, r²SCAN's mean miss was 2.55 eV (89%), with every sign right. Most of that miss is from two shifts in SiO₂ between forms of opposite charge, which it made about 2.5 times too large.", "known_error": "In our tests in r²SCAN, a cell about twice as large moved 35 shifts at 16 charged defects by a mean 0.02 eV (1.5% of their mean size) and at most 0.08, and 12 shifts at 6 neutral ones by a mean 0.04 eV (6%) and at most 0.15, at a deep defect in silicon. A cutoff of 600 eV with harder PAW files for the light elements moved 20 shifts by a mean 0.01 eV (0.7%). Like atoms' core levels in the perfect cells differ by up to 0.04 eV, and mostly by under 0.01, so a shift of under 0.1 eV means little. Searching 61 defects again, with three times the random moves, found a lower state at 7 of their 183 stable charges (4%).", "notes": ["With one k-point, atoms that should be alike beside a deep defect in silicon can differ in their places and shifts, and the most shifted of them is the one given. This host has shown the same error.", "In our tests on a few gas molecules, the frozen core of this PAW file for P made P 2p shifts about 8% larger than all-electron ΔSCF's in PySCF."], "lines": [{"line": "Ga 2p", "atom": "Ga1", "which": "the Ga whose bonds the defect changes most, or one of several such, which is on or near a site of its own, 2.9 Å from the nearest part of the defect", "neighbours_in_r²SCAN": "3 P at 2.29 Å", "Bader_charge_in_r²SCAN_e": 0.74, "against": "the line of Ga in the perfect crystal", "note": "With the hole the lowest empty level lies only 0.19 eV in r²SCAN and 0.10 eV in PBEsol above the highest filled one, at this k-point. So some charge may have fallen towards that hole, or another final state may lie close by, and this shift is less sure.", "shift_eV": {"r²SCAN": 1.4, "HSE06": 1.5, "PBEsol": 1.31}, "agreement_between_methods": "The three methods agree on the sign. They span 0.19 eV, or 14% of their mean size.", "parts_in_r²SCAN_eV": {"initial_state": 1.46, "screening": -0.06}, "alignment_and_images_included_in_r²SCAN_eV": 0.57, "reference_sites_in_r²SCAN": [{"neighbours": "4 P at 2.36 Å", "Bader_charge_e": 0.8}]}, {"line": "P 2p", "atom": "P8", "which": "of the P at and around the defect, the one with the largest initial-state shift, which is on or near a site of its own, 3.9 Å from the nearest part of the defect", "neighbours_in_r²SCAN": "4 Ga at 2.29 to 2.41 Å", "Bader_charge_in_r²SCAN_e": -0.78, "against": "the line of P in the perfect crystal", "shift_eV": {"r²SCAN": 0.95, "HSE06": 0.97, "PBEsol": 0.9}, "agreement_between_methods": "The three methods agree on the sign. They span 0.07 eV, or 7% of their mean size.", "parts_in_r²SCAN_eV": {"initial_state": 0.96, "screening": -0.01}, "alignment_and_images_included_in_r²SCAN_eV": 0.55, "reference_sites_in_r²SCAN": [{"neighbours": "4 Ga at 2.36 Å", "Bader_charge_e": -0.8}]}], "structure_in_r²SCAN": {"shape": "A 4-fold site of P is empty.", "largest_force_eV_per_Å": 0.02, "triplet_above_the_closed_shell_at_this_structure_and_k_point_eV": 0.96, "nearest_and_most_shifted_atoms": {"columns": "atom, x, y and z (Å from the defect's middle), Bader charge (e), and initial-state shift (eV; Ga 2p and P 2p) from its own site in the perfect crystal, or for one of the defect's own atoms from its reference. The initial-state shifts of Ga are rough here, with the d shell frozen, which has moved them by up to 0.6 eV, or more than their size", "rows": ["Ga1 1.665 -1.665 1.665 +0.74 +1.52", "Ga2 1.666 1.667 -1.667 +0.74 +1.51", "Ga3 -1.667 -1.666 -1.667 +0.74 +1.51", "Ga4 -1.667 1.667 1.666 +0.74 +1.51", "P5 2.753 2.752 0.035 -0.78 +0.96", "P6 -2.752 -2.752 0.035 -0.78 +0.96", "P7 0.035 2.752 2.753 -0.78 +0.96", "P8 0.035 -2.752 -2.752 -0.78 +0.96", "P9 2.752 0.034 2.752 -0.78 +0.96", "P10 2.753 -0.035 -2.752 -0.78 +0.96", "P11 -0.034 -2.752 2.752 -0.78 +0.96", "P12 -2.752 -0.035 2.753 -0.78 +0.96", "P13 -2.752 0.037 -2.752 -0.78 +0.96", "P14 2.752 -2.752 -0.034 -0.78 +0.96", "P15 -0.036 2.753 -2.752 -0.78 +0.96", "P16 -2.752 2.753 -0.036 -0.78 +0.96"]}, "primitive_cell_Å": ["2.7260 -2.7260 0.0000", "-2.7260 0.0000 -2.7260", "2.7260 2.7260 0.0000"], "supercell_matrix": [[-3, -6, -3], [-3, 0, 3], [-3, 0, -3]], "nearest_image_Å": 16.4}, "run_times": ["r²SCAN relaxation in VASP, with core levels and a triplet's single point (215 atoms): 1,256 s on 16 vCPUs (Intel Xeon).", "r²SCAN relaxation of the perfect cell in VASP, with core levels (216 atoms): 505 s on 16 vCPUs (AMD EPYC).", "r²SCAN single point in VASP, and its Bader charges in critic2, 2 runs (215 to 216 atoms): 823 to 933 s each on 16 vCPUs (AMD EPYC, Intel Xeon).", "r²SCAN single points without a core hole and with each, in VASP, from a semilocal warm-up, 4 runs (215 to 216 atoms): 799 to 1,178 s each on 16 vCPUs (AMD EPYC, Intel Xeon).", "HSE06 single point without a core hole, in VASP, from a semilocal warm-up, 4 runs (215 to 216 atoms): 1,453 to 2,144 s each on 16 vCPUs (AMD EPYC).", "HSE06 single point with a core hole, in VASP, from a semilocal warm-up, 4 runs (215 to 216 atoms): 1,751 to 2,580 s each on 16 vCPUs (AMD EPYC, Intel Xeon).", "PBEsol single points without a core hole and with each, in VASP, from a semilocal warm-up, 4 runs (215 to 216 atoms): 366 to 544 s each on 16 vCPUs (AMD EPYC).", "PBEsol single point without a core hole, in VASP, from a semilocal warm-up (216 atoms): 176 s on 16 vCPUs (Intel Xeon)."]}